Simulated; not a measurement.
{"formula": "Ce2Cr2Si2C", "space_group": "C2/m", "property": "Bader charges", "method": {"name": "r²SCAN, with Bader's analysis of the density", "program": "our DFT code", "known_error": "In our tests on over 100 crystals, our DFT code's and VASP's mean charges of an element differed by 0.01 e in the median, and by about 0.3 e at most, in perchlorates, where our DFT code's match a calculation with all the electrons."}, "notes": ["A Bader charge is not an oxidation state: in a salt it's usually smaller, and in an alloy it also counts how the atoms share the space.", "Our own script averages the atoms' charges, and gives any maximum of the density on a bond between two like atoms of a non-metal or metalloid to those atoms.", "Electrons between the atoms, as in an electride, count as an atom's unless the density has a maximum there.", "The remaining notes are on the crystal's structure and ground state.", "r²SCAN leaves the 4f electron of trivalent Ce at the Fermi level, which can make an insulator a metal. A partly filled 4f shell has several states in r²SCAN, and a calculation can end in one that is up to 0.1 eV per atom above the lowest.", "r²SCAN can give a metal moments that are too large, or that the real one lacks, and can choose the wrong order."], "values": {"mean_charges_e": {"Ce": 1.48, "Cr": 0.6, "Si": -1.24, "C": -1.67}, "mean_basin_volumes_Å3": {"Ce": 20.4, "Cr": 13.0, "Si": 22.3, "C": 14.6}}, "structure": {"cell": {"a": 11.053, "b": 4.058, "c": 7.181, "beta": 128.59}, "sites": [["Ce", "4i", 0.4304, 0, 0.7029], ["Cr", "4i", 0.2018, 0, 0.083], ["Si", "4i", 0.1411, 0, 0.6845], ["C", "2a", 0, 0, 0]], "relaxed_in": "r²SCAN", "starting_structure": "a calculated one, made by putting other elements into a structure from the Materials Project or the Crystallography Open Database and relaxing it with the learned potential PET-OMat"}, "ground_state": {"method": "r²SCAN", "program": "our DFT code", "energy_above_hull_meV_per_atom": 0, "magnetic_order": "antiferromagnetic"}, "run_times": {"this_property": ["Our DFT code, r²SCAN single point with Bader charges (14 atoms, 384 k-points, spin-polarised): 5.8 min on 16 vCPUs (Intel Xeon)."]}}